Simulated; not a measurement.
{"formula": "NiAu3Bi8", "space_group": "R-3", "property": "plasma frequency and Fermi velocity", "method": {"name": "r²SCAN+rVV10", "program": "The DFT code and BoltzTraP2 26.3.1", "known_error": "In our tests on 28 metals, its plasma frequencies missed the measured ones by 13% in the median and were mostly too high, most of all in the magnets Fe and FeSn, at 1.7 and 2.6 times the measured."}, "notes": ["BoltzTraP2 interpolated the bands from 892 irreducible k-points. The sums over the Fermi surface are at 300 K, without spin–orbit coupling. The plasma frequency is Drude's, unscreened. All electrons are taken to have one mean free path λ, which isn't calculated. Correlations that make electrons heavier are left out."], "structure": {"cell": {"a": 9.624, "c": 11.881}, "sites": [["Ni", "3a", 0, 0, 0], ["Au", "9e", 0.5, 0, 0], ["Bi", "6c", 0, 0, 0.3726], ["Bi", "18f", 0.0047, 0.2382, 0.1181]], "relaxed_in": "r²SCAN+rVV10", "starting_structure": "a calculated one, made by putting other elements into a structure from the Materials Project or the Crystallography Open Database and relaxing it with the learned potential PET-OMat"}, "values": {"plasma_frequency_eV": 4.78, "rms_fermi_velocity_1e5_m_per_s": 6.62, "resistivity_times_mean_free_path_1e-16_ohm_m2": 15.0, "lowest_plasma_frequency_eV": 4.71, "highest_plasma_frequency_eV": 4.81, "resistivity_times_mean_free_path_along_best_axis_1e-16_ohm_m2": 14.7, "resistivity_times_mean_free_path_along_worst_axis_1e-16_ohm_m2": 15.5}, "ground_state": {"method": "r²SCAN+rVV10", "program": "dft", "energy_above_hull_meV_per_atom": 9, "magnetic_order": "none"}, "notes_on_the_results": {"notes": ["The plasma frequency is 4.81 eV in the ab plane and 4.71 along c, with a root mean square of 4.78. On their own k-mesh, these sums have 0.53 states per eV and atom at the Fermi level.", "The resistivity times λ is 14.7 × 10⁻¹⁶ Ω m² in the ab plane and 15.5 along c, with a harmonic mean of 15.0."]}, "run_times": {"this_property": ["r²SCAN+rVV10 single point with band energies, 7 runs (12 atoms, 128 k-points): from 13 s (bands at 46 k-points) to 47 s (bands at 892 k-points) on 16 vCPUs (AMD EPYC), summing to 3.4 min.", "BoltzTraP2, band interpolation and Boltzmann transport, 4 runs (12 atoms, 5 bands): from 3 s (46 irreducible k-points) to 6 s (892 irreducible k-points) on 4 vCPUs (AMD EPYC), summing to 17 s.", "Together these used 55 vCPU-minutes."]}}